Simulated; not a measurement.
{"subject": "Segregation of Cl in place of Si to the coincidence interface of B20 CoSi(001) with two sheets of graphene", "series": ["Guests in place of Si at the coincidence interface of B20 CoSi(001) with two sheets of graphene, in which the guest changes", "Cl in place of Si at the interfaces of CoSi (B20), in which the other material or the faces that meet changes"], "method": "Plane-wave PAW r²SCAN+rVV10, at a cutoff of 510 eV, with no spin–orbit coupling, zero-point energy or entropy. The periodic cell has 156 sites and one guest for every 0.77 nm² of the interface, 8.7 Å from its images. Its size is fixed, and its second interface, whose atoms are held, is 14.8 Å away across the CoSi. The learned potential PET-MAD proposed forms at the interface from 96 starts. r²SCAN+rVV10 relaxed 8 of those forms, mostly the likeliest to be lowest. The perfect crystal, in a cell of 128 sites, was searched likewise. Throughout, the perfect crystal included, the guest replaces one Si atom. It may prefer another sort of site, which isn't compared here. A guest beside a vacancy wasn't tried, and a large one may lie lower there. Nor was it tried on the sites of the C or inside that, where it may lie lower. Relaxations ran to 0.015 eV/Å, looser than the program's default, on 5 k-points with a Gaussian smearing of 0.25 eV. Each energy is a single point on 34 k-points, at a smearing of 0.15 eV, with a search for lower electronic states, extrapolated to no smearing. In those the program solves a few k-points and interpolates to the rest, which isn't its default, and the search's trials take a coarser mesh. The other cells' meshes are about as dense. The other methods are such single points on r²SCAN+rVV10's lowest structures, scaled to their own volume of CoSi: rev-vdW-DF2 (390 eV, lengths × 1.0103) and RPBE+D4 (390 eV, lengths × 0.9977). Neighbours are an element's atoms up to 1.25 times as far as its nearest. A segregation energy is a form's energy less that of the guest's lowest form in the perfect crystal, so a negative one means that the interface binds it. Whether the guest would dissolve or precipitate isn't tested.", "known_errors": "In our tests on 6 cases at interfaces, twice the area moved the lowest segregation energy by 0.04 eV on average (8% of the mean size, and at most 0.11 eV), and the change in the work of separation by 0.07 eV on average (8% of the mean size, and at most 0.18 eV). Harder searches on other potentials found a form over 0.05 eV lower, in the bulk or at the interface, in none of 20 random cases, and on the faces in 4 of 20. None of those tests had a compound wire or SiO2. ", "lab_check": "Too few measurements could be compared to pass or fail our segregation energies at interfaces. Against the only one, a loosely measured enthalpy at Al's interface with Al₂O₃, r²SCAN bound the guest too weakly, by 57% of the measured size.", "clean_interface": {"method": "r²SCAN+rVV10", "surface_cells_of_wire_and_partner": [4, 15], "angle_between_their_shortest_lattice_vectors_deg": 15.0, "wire_strain_percent": 0, "partner_principal_strains_percent": [0.8, -3.0], "wire_thickness_A": 14.8, "partner_thickness_A": 6.5, "wire_atoms_in_a_full_layer": 16, "wire_atoms_added_at_the_interface": 0, "wires_outer_layers": [{"atoms": 16, "spacing_from_the_partners_first_layer_A": 3.54}], "pairs_across_the_interface": {"Co-C": {"shortest_A": 3.15}, "Si-C": {"shortest_A": 3.19}}, "work_of_separation_J_m2": 0.43, "work_of_parting_one_layer_within_the_wire_J_m2": 3.85, "doubts": ["Some of these results are doubtful; see the notes after them."], "found_by": "learned potentials' searches over translations and the number of the wire's formula units, with the lowest forms relaxed in r²SCAN+rVV10. The orientation and termination were chosen, and the interface was kept sharp.", "notes_on_the_results": {"doubts": ["It has an electronic state 0.74 eV a cell below the one in which it was relaxed."]}}, "doubts": ["Some of these results are doubtful; see the notes after them."], "in_the_perfect_crystal": [{"form": "in place of Si", "r²SCAN+rVV10": {"site_without_the_guest": {"neighbours": "7 Co at a mean 2.35 Å and 6 Si at a mean 2.71 Å", "Voronoi_volume_A3": 10.5}, "guest_to_neighbours_A": {"Co": [2.16, 2.16, 2.16, 2.54, 2.54, 2.54, 2.66], "Si": [2.72, 2.72, 2.72, 2.89, 2.89, 2.89]}, "guest_Voronoi_volume_A3": 11.1, "largest_move_of_the_host_A": 0.1, "guest_Bader_charge_e": -0.56, "guest_Hirshfeld_moment_muB": 0.0}, "rev-vdW-DF2": {"guest_Hirshfeld_moment_muB": 0.0}, "RPBE+D4": {"guest_Hirshfeld_moment_muB": 0.0}}], "at_the_interface": [{"form": "in place of Si, 0.8 Å from the plane (the roomiest site)", "such_places_per_nm2": 1.31, "r²SCAN+rVV10": {"site_without_the_guest": {"neighbours": "5 Co at a mean 2.33 Å and 3 Si at a mean 2.63 Å", "Voronoi_volume_A3": 14.7}, "guest_off_that_site_A": 1.15, "guest_to_neighbours_A": {"Co": [2.15, 2.33, 2.34], "C": [2.74, 2.87, 3.06, 3.12, 3.27, 3.4]}, "guest_Voronoi_volume_A3": 18.2, "largest_move_of_the_host_A": 0.27, "guest_Bader_charge_e": -0.56, "guest_Hirshfeld_moment_muB": 0.02, "segregation_energy_eV": -4.46}, "rev-vdW-DF2": {"guest_Hirshfeld_moment_muB": 0.0}, "RPBE+D4": {"guest_Hirshfeld_moment_muB": 0.0}}, {"form": "in place of Si, 0.8 Å from the plane", "such_places_per_nm2": 1.31, "r²SCAN+rVV10": {"site_without_the_guest": {"neighbours": "5 Co at a mean 2.33 Å and 3 Si at a mean 2.63 Å", "Voronoi_volume_A3": 14.7}, "guest_off_that_site_A": 1.11, "guest_to_neighbours_A": {"Co": [2.15, 2.33, 2.34], "C": [2.89, 2.93, 2.94, 3.05, 3.08, 3.14, 3.58]}, "guest_Voronoi_volume_A3": 18.2, "largest_move_of_the_host_A": 0.27, "guest_Bader_charge_e": -0.56, "guest_Hirshfeld_moment_muB": 0.02, "segregation_energy_eV": -4.45}}, {"form": "in place of Si, 0.8 Å from the plane", "such_places_per_nm2": 1.31, "r²SCAN+rVV10": {"site_without_the_guest": {"neighbours": "5 Co at a mean 2.33 Å and 3 Si at a mean 2.63 Å", "Voronoi_volume_A3": 14.6}, "guest_off_that_site_A": 1.11, "guest_to_neighbours_A": {"Co": [2.15, 2.32, 2.34], "C": [2.76, 2.86, 3.05, 3.19, 3.21, 3.36, 3.41, 3.43]}, "guest_Voronoi_volume_A3": 18.2, "largest_move_of_the_host_A": 0.29, "guest_Bader_charge_e": -0.56, "guest_Hirshfeld_moment_muB": 0.02, "segregation_energy_eV": -4.42}}, {"form": "in place of Si, 0.8 Å from the plane", "such_places_per_nm2": 1.31, "r²SCAN+rVV10": {"site_without_the_guest": {"neighbours": "5 Co at a mean 2.33 Å and 3 Si at a mean 2.63 Å", "Voronoi_volume_A3": 14.6}, "guest_off_that_site_A": 1.15, "guest_to_neighbours_A": {"Co": [2.15, 2.32, 2.35], "C": [2.77, 2.85, 3.0, 3.13, 3.31, 3.31, 3.37, 3.44]}, "guest_Voronoi_volume_A3": 18.3, "largest_move_of_the_host_A": 0.32, "guest_Bader_charge_e": -0.56, "guest_Hirshfeld_moment_muB": 0.02, "segregation_energy_eV": -4.42}}, {"form": "in place of Si, 1.0 Å from the plane", "such_places_per_nm2": 1.31, "r²SCAN+rVV10": {"site_without_the_guest": {"neighbours": "6 Co at a mean 2.36 Å and 5 Si at a mean 2.74 Å", "Voronoi_volume_A3": 13.3}, "guest_off_that_site_A": 1.35, "guest_to_neighbours_A": {"Co": [2.21, 2.34, 2.47], "Si": [2.58, 3.17], "C": [2.9, 3.0, 3.05, 3.22, 3.27, 3.33, 3.45]}, "guest_Voronoi_volume_A3": 17.2, "largest_move_of_the_host_A": 0.24, "guest_Bader_charge_e": -0.59, "guest_Hirshfeld_moment_muB": 0.01, "segregation_energy_eV": -3.74}}, {"form": "in place of Si, 0.9 Å from the plane", "such_places_per_nm2": 1.31, "r²SCAN+rVV10": {"site_without_the_guest": {"neighbours": "6 Co at a mean 2.36 Å and 5 Si at a mean 2.74 Å", "Voronoi_volume_A3": 13.3}, "guest_off_that_site_A": 1.37, "guest_to_neighbours_A": {"Co": [2.22, 2.33, 2.49], "Si": [2.56], "C": [2.86, 2.98, 3.03, 3.31, 3.31, 3.38, 3.46]}, "guest_Voronoi_volume_A3": 17.3, "largest_move_of_the_host_A": 0.24, "guest_Bader_charge_e": -0.59, "guest_Hirshfeld_moment_muB": 0.01, "segregation_energy_eV": -3.73}}, {"form": "in place of Si, 3.7 Å from the plane (the tightest site)", "such_places_per_nm2": 1.31, "r²SCAN+rVV10": {"site_without_the_guest": {"neighbours": "7 Co at a mean 2.33 Å and 6 Si at a mean 2.71 Å", "Voronoi_volume_A3": 10.4}, "guest_to_neighbours_A": {"Co": [2.11, 2.14, 2.22, 2.31, 2.45], "Si": [2.72, 2.8, 2.8, 2.84, 2.95, 2.97]}, "guest_Voronoi_volume_A3": 11.0, "largest_move_of_the_host_A": 0.38, "guest_Bader_charge_e": -0.59, "guest_Hirshfeld_moment_muB": 0.01, "segregation_energy_eV": -0.2}}], "lowest_form": {"segregation_energy_eV": {"r²SCAN+rVV10": -4.46, "rev-vdW-DF2": -3.86, "RPBE+D4": -4.35}, "agreement": "The methods agree on the sign. In r²SCAN+rVV10, rev-vdW-DF2 and RPBE+D4 the interface binds the guest. They span 0.60 eV, or 13% of the largest."}, "cohesion": {"method": "The cell is parted between its two materials by 13 Å of vacuum, with a dipole correction, and relaxed. The change in the work of separation is the guest's energy on the faces less that in its lowest form at the interface (Rice and Wang's measure), so a positive one strengthens it and a negative one embrittles it. This is ideal brittle parting, with no plasticity, and it matters only as far as the guest gathers there. r²SCAN+rVV10 relaxed 4 of the potential's forms on the faces. The two materials stay joined at the cell's second interface.", "lab_check": "This sort missed its lab check, of the sign of a guest's effect on adhesion. With the guest in the lowest form that counted on either face, r²SCAN (in some cases r²SCAN+rVV10) had the right sign in 12 of 13 cases where it lowers a measured adhesion, and in 6 of 11 where it raises one (3 of 11 before we found values on oxides' faces unsound, and stopped counting them). With the guest kept on the wire's face those were 9 of 13 and 9 of 11. Most of the measurements are loose, and a bare face can be far more reactive than a real one.", "doubts": ["Some of these results are doubtful; see the notes after them."], "with_the_guest_on_the_face_of_the_wire": {"form": "in place of Si, 1.1 Å beyond the outermost plane of the face of CoSi", "r²SCAN+rVV10": {"site_without_the_guest": {"neighbours": "5 Co at a mean 2.35 Å and 3 Si at a mean 2.65 Å"}, "guest_off_that_site_A": 1.48, "guest_to_neighbours_A": {"Co": [2.28, 2.37, 2.5]}, "largest_move_of_the_host_A": 0.09, "guest_Bader_charge_e": -0.57, "guest_Hirshfeld_moment_muB": 0.02, "change_in_work_function_eV": 0.1, "segregation_energy_eV": -5.29}, "rev-vdW-DF2": {"guest_Hirshfeld_moment_muB": 0.01}, "RPBE+D4": {"guest_Hirshfeld_moment_muB": 0.01}, "change_in_work_of_separation_eV_per_guest": {"r²SCAN+rVV10": -0.83, "rev-vdW-DF2": -0.58, "RPBE+D4": -0.77}, "at_this_coverage": {"r²SCAN+rVV10": {"J_m2": -0.17, "percent_of_the_clean_work": -40.4}}, "agreement": "The methods agree on the sign. In r²SCAN+rVV10, rev-vdW-DF2 and RPBE+D4 it lowers the work of separation of the interface. They span 0.25 eV, or 30% of the largest."}, "with_the_guest_on_the_face_of_the_other_material": {"form": "2.9 Å beyond the outermost plane of the face of C, with one Si site left empty on the other face", "r²SCAN+rVV10": {"site_without_the_guest": {"neighbours": "5 Co at a mean 2.35 Å and 3 Si at a mean 2.65 Å"}, "guest_to_neighbours_A": {"C": [2.86, 3.19, 3.19, 3.2]}, "largest_move_of_the_host_A": 0.11, "guest_Bader_charge_e": -0.45, "guest_Hirshfeld_moment_muB": 0.46, "change_in_work_function_eV": 2.58, "segregation_energy_eV": -1.87}, "rev-vdW-DF2": {"guest_Hirshfeld_moment_muB": 0.46}, "RPBE+D4": {"guest_Hirshfeld_moment_muB": 0.44}, "change_in_work_of_separation_eV_per_guest": {"r²SCAN+rVV10": 2.59, "rev-vdW-DF2": 2.72, "RPBE+D4": 2.66}, "at_this_coverage": {"r²SCAN+rVV10": {"J_m2": 0.54, "percent_of_the_clean_work": 126.1}}, "agreement": "The methods agree on the sign. In r²SCAN+rVV10, rev-vdW-DF2 and RPBE+D4 it raises the work of this parting, which isn't the easiest. They span 0.13 eV, or 5% of the largest."}, "notes_on_the_results": {"doubts": ["In r²SCAN+rVV10 and RPBE+D4, on the faces, the cell without the guest is magnetic, which may be an artefact."]}}, "structure": {"about": "The lowest form at the interface, relaxed in r²SCAN+rVV10, in Å, from the guest outwards. The interface is normal to z.", "cell": [[8.749, 0.0, 0.0], [0.0, 8.749, 0.0], [1.906, 1.47, 21.306]], "atoms": "Cl 0.00 0.00 0.00; Co 1.38 0.01 -1.65; Co 0.05 2.17 -0.85; Co 0.02 -2.19 -0.82; C -0.02 -0.41 2.71; C -0.42 0.95 2.67; C 1.33 -0.80 2.63; C -1.00 -1.38 2.61; Si -0.07 -1.28 -2.89; Co -0.90 0.93 -2.96; C 0.56 1.93 2.58; Si -2.19 -2.13 -1.45; C -1.77 1.34 2.57; Si 2.21 -2.17 -1.45; Si -2.20 2.19 -1.47; C 2.31 0.18 2.55; Si 2.22 2.29 -1.44; C 1.91 1.53 2.52; Co -3.09 -0.02 -1.70; C -2.35 -0.99 2.52; Si 3.58 -0.02 -0.82; C -2.75 0.36 2.51; C 1.73 -2.16 2.54; C -0.61 -2.74 2.53; Si 1.33 0.89 -3.75; C 0.75 -3.14 2.52; C 0.16 3.28 2.51; Si -0.02 3.06 -2.93; C -2.17 2.70 2.49; C 3.66 -0.22 2.47; C 2.89 2.51 2.44; Co -2.16 -1.25 -3.80; Si -0.82 -4.40 -0.81; Co 2.22 -1.25 -3.79; C -3.33 -1.97 2.44; C -1.19 3.68 2.50; Co -0.89 -3.46 -2.92; Co 3.45 0.94 -2.94; C 3.08 -2.55 2.47; C -1.58 -3.72 2.48; Co 1.33 -4.36 -1.63; C -4.10 0.76 2.45; Si -3.03 0.90 -3.75; Co -4.37 2.17 -0.82; Co -4.37 -2.21 -0.83; C 4.06 -1.57 2.45; C 1.14 4.26 2.48; C -2.94 -3.32 2.44; Si -0.85 0.07 -5.12; C 2.50 3.86 2.44; Si 1.34 -3.47 -3.73; C -3.52 3.09 2.42; C 4.25 2.11 2.41; Co -2.16 3.13 -3.81; Co 2.22 3.13 -3.79; Si -4.41 -1.31 -2.94; Co 0.02 -2.16 -5.06; Co 0.02 2.22 -5.08; Co -3.02 -4.38 -1.63; Si 3.57 -4.39 -0.80; Co 3.49 -3.46 -2.92; C 0.06 -0.29 5.74; C 3.48 -3.91 2.43; C 1.03 0.69 5.73; C -1.30 0.10 5.74; Si -3.03 -3.48 -3.73; C 0.45 -1.65 5.74; Si -4.38 3.06 -2.93; C 0.64 2.04 5.72; Co 1.29 0.02 -5.97; C -1.70 1.46 5.72; C 2.39 0.29 5.71; Si 3.52 0.07 -5.12; C -2.28 -0.87 5.72; C -0.72 2.44 5.71; C -0.53 -2.62 5.75; C 1.80 -2.04 5.73; C -3.92 4.45 2.42; C -1.88 -2.23 5.73; C 2.78 -1.06 5.70; Si 2.15 -2.12 -5.92; Si -2.22 -2.12 -5.93; C 1.62 3.02 5.73; Si 2.16 2.26 -5.92; Si -2.22 2.25 -5.93; Co -3.09 0.02 -5.98; Si -0.85 -4.30 -5.12; C -3.05 1.85 5.72; C 3.37 1.27 5.72; C -3.63 -0.48 5.72; C -1.11 3.79 5.73; C 2.97 2.62 5.72; C 2.20 -3.40 5.74; Co -4.36 -2.17 -5.07; Co -4.36 2.21 -5.07; C -2.86 -3.21 5.72; C 4.14 -1.46 5.70; C 1.22 4.37 5.76; Co -0.90 0.93 -7.25; C -3.44 3.21 5.71; Si -0.03 -1.30 -7.29; C 4.72 0.88 5.73; C -0.13 4.77 5.77; Co 1.29 -4.35 -5.97; C -2.47 4.19 5.72; Si 3.53 -4.31 -5.12; C 3.56 -3.79 5.73; C 4.54 -2.81 5.71; C 3.95 3.60 5.73; Si -0.03 3.08 -7.30; Co -3.09 -4.35 -5.98; Co -0.90 -3.44 -7.25; Co 3.47 0.93 -7.25; Si 1.34 0.89 -8.10; Co -2.17 -1.26 -8.15; Co 2.20 -1.26 -8.15; Si -4.41 -1.30 -7.30; Si -3.04 0.89 -8.10; Co 3.47 -3.44 -7.25; Si 1.34 -3.49 -8.10; Co -0.30 0.24 8.91; Co -2.17 3.12 -8.15; Co 2.20 3.12 -8.15; Si -4.40 3.07 -7.30; Si -1.12 -1.94 8.92; Si -1.11 2.44 8.92; Si -3.04 -3.49 -8.10; Si -0.85 0.06 -9.48; Co 0.03 -2.17 -9.43; Co 0.03 2.21 -9.43; Si 3.26 -1.92 8.92; Si 1.88 0.19 9.51; Si 3.26 2.45 8.92; Co 4.08 0.26 8.93; Si -2.49 0.19 9.51; Co 1.05 -1.96 9.73; Co -0.30 4.62 8.91; Co 1.04 2.41 9.73; Si 3.52 0.06 -9.48; Co 1.28 0.03 -10.30; Si -0.85 -4.32 -9.48; Co -3.33 -1.96 9.73; Co -3.33 2.41 9.73; Co -4.35 -2.17 -9.43; Co -4.35 2.21 -9.43; Si 1.88 4.56 9.50; Si 2.16 -2.11 -10.29; Si -2.21 -2.11 -10.29; Co -3.09 0.03 -10.30; Si 2.16 2.27 -10.29; Si -2.21 2.26 -10.29; Si -2.49 4.57 9.49; Co 4.07 4.63 8.92; Si 3.52 -4.32 -9.48; Co 1.28 -4.34 -10.30; Co -3.09 -4.35 -10.30"}, "notes_on_the_results": {"doubts": ["r²SCAN gives CoSi moments here that are probably that functional's error, and which have moved its values at such interfaces by up to about 30%. So the other methods are the better guide.", "In r²SCAN+rVV10, at the interface, the final single point has forces of up to 0.51 eV/Å, so the form may lie somewhat lower.", "In r²SCAN+rVV10, at the interface, the cell without the guest is magnetic, which may be an artefact."]}, "run_times": ["r²SCAN+rVV10 stresses of the perfect crystal, for its lattice, in the DFT code (8 atoms): 21 s on 16 vCPUs (AMD EPYC).", "relaxations with the learned potential PET-MAD, which propose the guest's sites, 3 runs (128 to 156 atoms): 71 to 318 s each on 16 vCPUs (AMD EPYC, Intel Xeon).", "r²SCAN+rVV10 relaxation, 12 runs (128 to 156 atoms): 109 to 1,323 s each on 8 vCPUs (AMD EPYC, AMD EPYC 9755, Intel Xeon).", "r²SCAN+rVV10 single point, with a search for lower electronic states, in the DFT code, 3 runs (128 to 156 atoms): 34 to 123 s each on one H200.", "r²SCAN+rVV10 single point, with a search for lower electronic states, in the DFT code, 8 runs (128 to 156 atoms): 1,094 to 4,029 s each on 16 vCPUs (AMD EPYC 9755, Intel Xeon, Intel Xeon 6975P-C, Intel Xeon Platinum 8124M).", "rev-vdW-DF2 stresses of the perfect crystal, for its lattice, in the DFT code (8 atoms): 12 s on 16 vCPUs (AMD EPYC).", "rev-vdW-DF2 single point, with a search for lower electronic states, in the DFT code, 2 runs (128 to 156 atoms): 367 to 1,053 s each on 16 vCPUs (AMD EPYC, Intel Xeon).", "rev-vdW-DF2 single point, with a search for lower electronic states, in the DFT code, 3 runs (128 to 156 atoms): 22 to 46 s each on one H100.", "RPBE+D4 stresses of the perfect crystal, for its lattice, in the DFT code (8 atoms): 8 s on 16 vCPUs (AMD EPYC).", "RPBE+D4 single point, with a search for lower electronic states, in the DFT code, 2 runs (128 to 156 atoms): 399 to 511 s each on 16 vCPUs (Intel Xeon).", "RPBE+D4 single point, with a search for lower electronic states, in the DFT code, 2 runs (128 to 156 atoms): 18 to 23 s each on one H200.", "rev-vdW-DF2 single point, with a search for lower electronic states, in the DFT code, 2 runs (156 atoms): 22 to 27 s each on one H200.", "r²SCAN+rVV10 relaxation (156 atoms): 47 s on one H200.", "r²SCAN+rVV10 relaxation, 5 runs (156 atoms): 587 to 2,179 s each on 16 vCPUs (AMD EPYC, Intel Xeon, Intel Xeon 6975P-C).", "r²SCAN+rVV10 single point, with a search for lower electronic states, in the DFT code, 2 runs (156 atoms): 624 to 805 s each on 32 vCPUs (AMD EPYC).", "RPBE+D4 single point, with a search for lower electronic states, in the DFT code, 3 runs (156 atoms): 27 to 40 s each on one H100."]}